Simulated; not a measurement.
{"formula": "EuGa3(BO3)4", "space_group": "C2", "property": "refractive index and optical absorption", "method": {"name": "r²SCAN by independent particles, moved to HSE06's gap, without excitons, local fields, phonons or spin–orbit coupling", "program": "dft", "known_error": "We have no test on magnets, and in our tests on 54 other crystals with direct gaps over 1.2 eV, it missed the refractive index measured below the gap by 3% on average."}, "notes": ["Spin–orbit coupling, which is left out, splits a partly filled f shell, and may change the gap and this spectrum markedly.", "The onsets share the error of HSE06's gap. We have no test on trivalent europium, whose empty 4f level may set the gap, and in our tests on three chalcogenides of divalent europium, whose gaps start from 4f levels, HSE06 was 1 to 1.5 eV narrower than the measured gap.", "Coordinates of k are in the reciprocal axes of the conventional cell.", "The remaining notes are on the crystal's structure and ground state.", "r²SCAN puts Eu's filled 4f levels too high, which narrows the gap of a compound of divalent Eu or closes it, and its volume can be 5% too small. It also binds trivalent Eu too weakly, by about 0.6 eV for each Eu atom beyond its usual error, in our test against measurement.", "Beside the open 4f shell of trivalent Ce, Eu or Yb, the gap in r²SCAN usually opens at the 4f levels, and was 4 to 8 times too narrow in our tests on five oxides.", "r²SCAN can choose the wrong magnetic order, or give one to a crystal that really has none."], "caution": "Some of these results are doubtful; see the notes after them.", "structure": {"cell": {"a": 7.503, "b": 9.337, "c": 6.061, "beta": 114.05}, "sites": [["Eu", "2a", 0, 0, 0], ["Ga", "2a", 0, 0.4187, 0], ["Ga", "4c", 0.2193, 0.7529, 0.5396], ["B", "2b", 0, 0.0302, 0.5], ["B", "2b", 0, 0.472, 0.5], ["B", "4c", 0.2192, 0.6996, 0.0547], ["O", "2b", 0, 0.6198, 0.5], ["O", "2b", 0, 0.8827, 0.5], ["O", "4c", 0.0724, 0.3994, 0.3555], ["O", "4c", 0.0996, 0.0973, 0.3859], ["O", "4c", 0.1691, 0.7841, 0.204], ["O", "4c", 0.1961, 0.2598, 0.0885], ["O", "4c", 0.2052, 0.553, 0.0427]], "relaxed_in": "r²SCAN", "starting_structure": "a calculated one from the Materials Project"}, "values": {"refractive_index_at_long_wavelengths": 1.8, "electronic_permittivity": 3.23, "refractive_index_at_589_nm": 1.85, "refractive_index_at_589_nm_by_polarisation": {"at 49° from c": 1.76, "along b": 1.89, "at 25° from a": 1.91}, "birefringence_at_long_wavelengths": 0.109, "birefringence_at_589_nm": 0.151, "abbe_number": 11, "onset_of_direct_absorption_at_1_per_μm_eV": 2.86, "onset_above_band_gap_eV": 0.06, "onset_of_direct_absorption_at_10_per_μm_eV": 2.92, "direct_absorption_at_589_nm_per_μm": 0, "efficiency_of_an_ideal_solar_cell_0.5_μm_thick_by_direct_absorption_percent": 6.1}, "ground_state": {"method": "r²SCAN", "program": "dft", "energy_above_hull_meV_per_atom": 7, "magnetic_order": "ferromagnetic", "kind_of_order_is_decided_in_this_method": false}, "notes_on_the_results": {"notes": ["Every transition is moved up by 2.35 eV, which makes the least direct gap 2.86 eV, as in HSE06. The band gap in HSE06 is 2.80 eV, and without phonons nothing is absorbed between the two.", "The transition across r²SCAN's least direct gap, at the zone-boundary point k = (0, 1, 0), is forbidden or nearly so: its Kane energy 2|p|²/m is under 0.01 eV. No transition at that point up to 3.0 eV higher has a mean Kane energy of 1 eV. But absorption is strong just above that gap, so the transition across the least direct gap doesn't describe the edge.", "The polarisations' onsets lie close together: their spread, from where one reaches 1 per μm to where all do, is 0.01 eV.", "Up to 10 eV, the mean ε₂, smoothed by 0.1 eV, has a peak of 1.3 at 3.0 eV.", "Sunlight (AM1.5G) offers 3.1 mA/cm² above the band gap of 2.80 eV, of which a film 500 nm thick on a mirror, with no reflection at its front, absorbs 2.7 by direct transitions. With only the radiative loss of a perfect absorber with that gap, a film's efficiency would be 6.1%. That is as uncertain as the absorption near the edge.", "The shift exceeds the gap that it corrects, so the strength of the absorption near the edge is uncertain. Where that absorption is strong, the index is uncertain too, even at long wavelengths. In a magnet one shift for all transitions is crude, and those within an ion's own shell, which colour many such crystals, are missing. Local fields, which are strong in a molecule or a molecular ion, would lower the index most along its bonds, and can halve the birefringence. r²SCAN misplaces the f levels of Eu, so the transitions from or to them are unreliable.", "The remaining notes are on the crystal's structure and ground state.", "The crystal's relaxation began in space group R32 with 20 atoms in the primitive cell, and didn't keep that symmetry.", "Its Eu has a moment of about 6 μB, which marks it as trivalent, or nearly so. The real trivalent ion has no moment in its ground state, since its orbital moment, which is left out here, cancels its spin. r²SCAN also puts its one empty majority-spin 4f level at or just above the Fermi level, which closes any real gap or makes it far too narrow.", "The magnetic order is undecided, since the lowest states are too close to rank with confidence."]}, "run_times": {"this_property": ["HSE06 single point with band energies (20 atoms, 36 k-points, bands at 5 k-points, spin-polarised): 48 s on 16 vCPUs (AMD EPYC).", "r²SCAN single point with independent-particle optics (20 atoms, 192 k-points, 48-point k-mesh for the optics, 134 bands, k·p interpolation between the k-points, spin-polarised): 38 s on 16 vCPUs (AMD EPYC).", "r²SCAN single point with independent-particle optics (20 atoms, 192 k-points, 1 k-point for the optics, 37 empty bands, spin-polarised): 1.8 min on 16 vCPUs (Intel Xeon).", "Together these used 51 vCPU-minutes."]}}